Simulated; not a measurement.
{"material": "amorphous Zr₃₉Cu₃₃Ti₂₈", "family": "amorphous metals", "design": {"base": "Zr", "second": "Cu", "second_percent": 33, "third": "Ti", "third_percent": 28, "fourth": null, "fourth_percent": 0}, "nominal_atomic_percent": {"Cu": 33.0, "Ti": 28.0, "Zr": 39.0}, "method": "The learned potential PET-MAD-S 1.6 cooled 6 melts of about 100 atoms (starting temperature 1600 to 2000 K) at 13 to 16 K/ps, with its pressure corrected to DFT's, to 45% of their starting temperature, and then to 300 K in a few ps. r²SCAN then relaxed each glass's atoms and volume at 0 K. So fast a quench leaves more disorder than a real glass has, and the composition may really crystallise or unmix. VASP then calculated the cells in r²SCAN at one k-point, without spin. A cell counts as relaxed if no force is over 0.15 eV/Å. For the moduli, our DFT code relaxed the atoms of each cell further, to a tolerance of 0.01 eV/Å, in r²SCAN at one k-point, at VASP's volume and with spin treated as in VASP. In the cells that gave moduli, atoms moved by up to 1.05 Å, so some of the moduli are of a slightly different structure from the other values'. Our DFT code then relaxed the atoms again under each of six strains, at ±1%. A cell gives no moduli if an atom then moves by over 0.15 Å. The cells that stay elastic may be stiffer than the others. A standard error from two or three cells can be far too small. One k-point is coarse for a metal, so a finer mesh could move the moduli either way. The moduli are Voigt's averages, an upper bound. Neighbours are counted within the mean of their solid-angle shells, and their means are over the atoms. The mean bond length averages each kind of bond's median. In the list of neighbours alone, the pairs of Zr with any metal are instead counted up to the first minimum in each pair's radial distribution function, pooled over our metallic glasses: 3.82 Å for Cu–Zr, 4.06 Å for Ti–Zr and 4.18 Å for Zr–Zr. Those minima are broad, and cutoffs that were 0.1 Å shorter would lower the count around Zr by 2%. The longest of those pairs needn't touch. The solid-angle shells leave out a large atom's furthest neighbours, so the mean coordination number is under this list's average of 13.2, and the mean bond length is shorter than it would be over this list's pairs. Counts up to those minima weren't in the check against measurements. The formation energy is from the elements' crystals and molecules, whose runs had their own cutoff and k-meshes, with no correction.", "check_against_measurements": {"summary": "Against measurements on amorphous metals, this method's mean error, and its root-mean-square error in a change, were: density 3% high and 9% (31 cases); Young's modulus 9% low and 17% (58 cases, and 2 with no value). Over amorphous materials of all sorts, they were 1% high and 2% for 50 bond lengths, and 1% high and 13% for 53 coordination numbers. No formation energy or thermal conductivity was compared. Magnetisations were compared almost only for alloys rich in Fe, Co and Ni. The spins start parallel, so a dilute alloy can keep a moment here and really be no ferromagnet, as Co₄₅Y₅₅ did, with 0.12 T. Moduli for which DFT relaxed the atoms under strain, as here, weren't compared with measurements. In those that were, a learned potential proposed how the atoms shift, which relaxes them less fully, and so gives stiffer values. So this record's method is probably further below measured moduli, on average, than that comparison shows.", "properties": {"density": {"bar": "missed, with an error in a change of 9%, against a bar of 5.5% and 80% for predicting no change", "least_change_taken_as_resolved": "10%"}, "Young's modulus": {"bar": "unchecked", "least_change_taken_as_resolved": "22%"}}}, "density_g_per_cm3": {"mean": 6.567, "standard_error": 0.007, "cells": 6}, "youngs_modulus_gpa": {"mean": 67.087, "standard_error": 1.029, "cells": 3}, "mean_coordination": {"mean": 12.31, "standard_error": 0.058, "cells": 6}, "mean_bond_length_angstrom": {"mean": 2.928, "standard_error": 0.004, "cells": 6}, "formation_energy_ev_per_atom": {"mean": 0.018, "standard_error": 0.003, "cells": 6}, "reuss_lower_bound_on_youngs_modulus_gpa": 62.344, "neighbours": {"Cu": {"Cu": {"number": 2.788, "median_distance_angstrom": 2.593}, "Ti": {"number": 2.98, "median_distance_angstrom": 2.723}, "Zr": {"number": 5.414, "median_distance_angstrom": 2.858}}, "Ti": {"Cu": {"number": 3.512, "median_distance_angstrom": 2.723}, "Ti": {"number": 3.548, "median_distance_angstrom": 2.89}, "Zr": {"number": 5.982, "median_distance_angstrom": 3.102}}, "Zr": {"Cu": {"number": 4.581, "median_distance_angstrom": 2.858}, "Ti": {"number": 4.295, "median_distance_angstrom": 3.102}, "Zr": {"number": 6.274, "median_distance_angstrom": 3.279}}}, "notes_on_the_results": {"remarks": ["Cell 4 gave no elastic constants. An atom moved by over 0.15 Å under a strain of 1%, which doesn't count as elastic.", "Cell 5 gave no elastic constants. An atom moved by over 0.15 Å under a strain of 1%, which doesn't count as elastic.", "Cell 6 gave no elastic constants. An atom moved by over 0.15 Å under a strain of 1%, which doesn't count as elastic."]}, "run_times": ["tight r²SCAN relaxation in our DFT code, 6 runs (97 to 103 atoms): 54 to 221 s each on 16 vCPUs (AMD EPYC).", "r²SCAN relaxations in our DFT code at a strain of each sign, 21 runs (97 to 103 atoms): 84 to 231 s each on 16 vCPUs (AMD EPYC, Intel Xeon)."]}